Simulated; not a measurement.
{"formula": "Ba2AgAlS4", "space_group": "P2_1/c", "property": "lattice thermal conductivity", "of": {"temperature_K": 300}, "method": {"name": "the phonons' Boltzmann equation with three-phonon, four-phonon and isotope scattering, and wave-like tunnelling between branches, on forces from r²SCAN+rVV10", "program": "The DFT code, phono3py 4.13 and FourPhonon 1.3, with our own scripts for the force constants", "known_error": "In our test of r²SCAN near 300 K on 7 crystals with such strongly damped phonons, it was typically a factor of 1.4 from the measured value, and mostly too low."}, "notes": ["The crystal is taken as perfectly ordered, and any mixing of its elements on one kind of site, as in a solid solution, would usually lower the conductivity, and greatly if their masses differ widely.", "The conductivity is a mean over directions, for the perfect lattice as it is at 0 K, whether or not that survives to this temperature.", "The force constants were fitted to the forces in 70 randomly displaced supercells, with Born charges found by perturbation theory with r²SCAN.", "The strongest bonds set the cubic forces' share, which says little of a loosely held atom.", "The carriers' medians are weighted by the heat that each mode carries, and that of the free path needn't be the product of the other two. These medians follow whichever modes still carry the heat, so more scattering can raise them.", "Branches are counted from the lowest at each wavevector.", "The phonons' mesh has 147 wavevectors, and a listed mode's share of the heat is that of all its equivalent wavevectors together. The modes nearest Γ also stand for the longer waves that the mesh misses, so their shares, and those of the lowest frequencies, depend on the mesh. The four-phonon rates are sampled at random, so the lifetime and share of a mode that is scattered mostly that way can be far off.", "Tunnelling between branches is in the conductivity, and is left out of the shares of the heat and of the medians.", "An element's sites are numbered in the order in which the structure lists them.", "Wavevectors q are in the reciprocal axes of the conventional cell.", "The remaining notes are on the crystal's structure and ground state.", "r²SCAN+rVV10 puts Cu's and Ag's filled d levels too high, so such a compound's gap is typically 0.6 to 1.1 eV too narrow, and can close."], "caution": "Some of these results are doubtful; see the notes after them.", "structure": {"cell": {"a": 8.248, "b": 7.039, "c": 14.563, "beta": 106.54}, "sites": [["Ag", "4e", 0.1877, 0.2322, 0.1246], ["Ba", "4e", 0.0612, 0.2186, 0.3765], ["Ba", "4e", 0.4422, 0.715, 0.1363], ["Al", "4e", 0.3048, 0.7357, 0.3645], ["S", "4e", 0.1247, 0.7432, 0.9569], ["S", "4e", 0.2444, 0.5304, 0.755], ["S", "4e", 0.2525, 0.018, 0.7686], ["S", "4e", 0.4216, 0.2423, 0.5467]], "relaxed_in": "r²SCAN+rVV10", "starting_structure": "a guess, made by putting other elements into another crystal's structure, and relaxing or resizing it with learned potentials"}, "values": {"conductivity_W_per_m_K": 0.81, "conductivity_by_axis_W_per_m_K": {"a": 0.94, "b": 0.65, "c": 0.87}, "principal_conductivities_W_per_m_K": [0.65, 0.83, 0.95], "isotopically_pure_conductivity_W_per_m_K": 0.81, "conductivity_in_100_nm_grains_W_per_m_K": 0.67, "conductivity_by_axis_within_one_100_nm_grain_W_per_m_K": {"a": 0.77, "b": 0.59, "c": 0.67}, "frequency_below_which_heat_is_carried_in_100_nm_grains_cm-1": {"50%": 36, "90%": 180}, "percent_of_heat_by_the_lowest_three_branches_in_100_nm_grains": 49, "lattice_thermal_diffusivity_mm2_per_s": 0.54, "isochoric_heat_capacity_MJ_per_m3_K": 1.5, "heat_carriers": {"median_free_path_nm": 20, "median_speed_km_per_s": 2.1, "median_lifetime_ps": 7.7, "percent_of_heat_capacity_that_carries_half_the_heat": 0.43}, "frequency_below_which_heat_is_carried_cm-1": {"50%": 31, "90%": 165}, "percent_of_heat_by_frequency_cm-1": {"0 to 50": 75, "50 to 100": 12, "100 to 150": 2, "150 to 200": 4, "200 to 250": 1, "250 to 300": 0, "300 to 350": 0, "350 to 400": 0, "over 400": 5}, "percent_of_heat_by_branch": {"1": 17, "2": 26, "3": 12, "4": 18, "5": 1, "6": 0, "7 to 96": 26}, "modes_that_carry_the_most_heat": [{"branch": 2, "at": "q = (1/7, 0, −1/3)", "equivalent_wavevectors": 2, "frequency_cm-1": 20, "speed_km_per_s": 2.3, "lifetime_ps": 55, "percent_of_heat": 6.8}, {"branch": 4, "at": "q = (0, 0, 1/3)", "equivalent_wavevectors": 2, "frequency_cm-1": 36, "speed_km_per_s": 4.1, "lifetime_ps": 11, "percent_of_heat": 4.7}, {"branch": 2, "at": "q = (1/7, 0, 0)", "equivalent_wavevectors": 2, "frequency_cm-1": 16, "speed_km_per_s": 2.6, "lifetime_ps": 34, "percent_of_heat": 4.1}, {"branch": 4, "at": "q = (1/7, 0, 0)", "equivalent_wavevectors": 2, "frequency_cm-1": 30, "speed_km_per_s": 4.5, "lifetime_ps": 11, "percent_of_heat": 3.8}, {"branch": 3, "at": "q = (0, 0, 1/3)", "equivalent_wavevectors": 2, "frequency_cm-1": 22, "speed_km_per_s": 2.6, "lifetime_ps": 22, "percent_of_heat": 3.6}, {"branch": 2, "at": "q = (0, 1/7, 0)", "equivalent_wavevectors": 2, "frequency_cm-1": 15, "speed_km_per_s": 2.1, "lifetime_ps": 30, "percent_of_heat": 2.7}, {"branch": 4, "at": "q = (1/7, 1/7, 0)", "equivalent_wavevectors": 4, "frequency_cm-1": 36, "speed_km_per_s": 3.5, "lifetime_ps": 6.2, "percent_of_heat": 2.6}, {"branch": 1, "at": "q = (1/7, 0, 0)", "equivalent_wavevectors": 2, "frequency_cm-1": 13, "speed_km_per_s": 2.1, "lifetime_ps": 33, "percent_of_heat": 2.5}], "heat_capacity_weighted_anharmonic_linewidth_percent_of_frequency": 5.3, "cubic_forces_at_classical_thermal_displacements_percent_of_harmonic": 20, "four_phonon_percent_of_heat_carrying_phonons_scattering": 19, "tunnelling_percent_of_conductivity": 24}, "ground_state": {"method": "r²SCAN+rVV10", "program": "dft", "energy_above_hull_meV_per_atom": 0, "magnetic_order": "none"}, "notes_on_the_results": {"notes": ["The direction of the lowest principal value lies along b.", "The conductivity would be 22% higher without four-phonon scattering, and unchanged in the relaxation-time approximation.", "Our own correction for the longest sound waves, which phono3py's mesh samples poorly, gives 15% of the conductivity.", "The grains' walls are taken to scatter every phonon. The conductivity in grains includes 0.19 W/(m K) of tunnelling, which was calculated again with the walls' scattering added to the modes' widths. The values by axis within one grain include tunnelling.", "Tunnelling isn't calculated again for the mean values without four-phonon scattering and with one isotope of each element, but is held at 0.19 W/(m K).", "By the fitted force constants, the lowest optical mode at Γ is 21 cm⁻¹, moving the atoms mostly along b, with 67% of its kinetic energy on Ba (37% on Ba2 and 30% on Ba1), 19% on Ag and 12% on S; and the lowest mode of the waves that double the cell, at q = (0, 0, 1/2), is 17 cm⁻¹, moving the atoms mostly along b, with 59% of its kinetic energy on Ba (31% on Ba2 and 28% on Ba1), 21% on Ag and 16% on S. Under 40 cm⁻¹ the fit can be off by tens of cm⁻¹, and can hide a weak instability. A mode can be low because its atoms are heavy, so these shares needn't show which atom is held most loosely.", "At 300 K its phonons are strongly damped. Heat then also shifts their frequencies, which is left out, and can change the value by a third or more.", "A separate calculation of its harmonic spectrum, by frozen waves, found no imaginary mode at its own wavevectors."]}, "run_times": {"this_property": ["Drawing of randomly displaced supercells: 3 s on 4 vCPUs (AMD EPYC).", "r²SCAN+rVV10 single point, 74 runs: from 9 s (96 atoms, 2 k-points) to 4.3 min (160 atoms, 2×2×2 k-mesh) on 16 vCPUs, summing to 60 min.", "r²SCAN DFPT permittivity and Born charges with their ground state (32 atoms, 24 k-points, further k-points of its own for the field's response): 2.0 min on 16 vCPUs (Intel Xeon).", "phono3py and FourPhonon, phonon Boltzmann transport with three-phonon scattering and randomly sampled four-phonon processes, after a fit of force constants to given forces (32 atoms, 147 three-phonon q-points): 10 min on 16 vCPUs (AMD EPYC).", "Together these used 19 vCPU-hours."]}}